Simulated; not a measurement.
{"formula": "CdSeO3", "space_group": "P2_1/c", "property": "relaxed structure and formation energy", "method": {"name": "r²SCAN", "program": "dft", "known_error": "On oxides and halides in our tests, it missed measured formation enthalpies by 0.07 eV per atom and volumes by 1% on average. Its competing phases and elements may have used any of our builds. Put on one zero, their energies agreed within 0.13 meV per atom in nine of ten, but about one magnetic run in fifty ended in another state."}, "notes": ["A learned potential took the relaxation's first steps, and DFT finished it. No distortion of lower symmetry was looked for, except any that an order of spins or orbitals brings, so the crystal may be unstable against one.", "The hull is built from a list of measured and predicted phases of these elements, in the same method. Most of those were relaxed by a learned potential and then loosely by DFT, which in a few left the potential's cell as it was.", "A label such as Cd1 counts that element's sites, in the structure's order.", "The formation energy is relative to hcp Cd, trigonal Se and O₂ molecules.", "The gap in r²SCAN is typically 20 to 30% too narrow, by our tests."], "structure": {"cell": {"a": 5.741, "b": 12.961, "c": 8.667, "beta": 101.62}, "sites": [["Cd", "4e", 0.1186, 0.2453, 0.1512], ["Cd", "4e", 0.3162, 0.5768, 0.1102], ["Se", "4e", 0.0823, 0.5245, 0.7333], ["Se", "4e", 0.475, 0.6698, 0.515], ["O", "4e", 0.04, 0.5956, 0.2729], ["O", "4e", 0.0964, 0.0784, 0.6522], ["O", "4e", 0.2619, 0.7361, 0.9924], ["O", "4e", 0.2697, 0.2373, 0.9168], ["O", "4e", 0.3412, 0.5182, 0.867], ["O", "4e", 0.4668, 0.1529, 0.1683]], "relaxed_in": "r²SCAN", "before_relaxation": {"source": "a measured one from the Crystallography Open Database", "space_group": "P2_1/c", "cell": {"a": 5.708, "b": 12.828, "c": 8.586, "beta": 101.21}, "sites": [["Cd", "4e", 0.122, 0.2443, 0.148], ["Cd", "4e", 0.317, 0.5776, 0.1118], ["Se", "4e", 0.0853, 0.526, 0.7328], ["Se", "4e", 0.4713, 0.6688, 0.5202], ["O", "4e", 0.0347, 0.5952, 0.2734], ["O", "4e", 0.0954, 0.079, 0.6529], ["O", "4e", 0.2573, 0.7381, 0.9984], ["O", "4e", 0.2771, 0.2386, 0.9136], ["O", "4e", 0.3432, 0.5193, 0.8669], ["O", "4e", 0.4679, 0.1494, 0.16]]}}, "values": {"formation_energy_eV_per_atom": -1.117, "energy_above_hull_meV_per_atom": 0, "cohesive_energy_eV_per_atom": 3.54, "band_gap_eV": 4.17, "gap_is_direct": true, "least_direct_gap_eV": 4.17, "density_g_per_cm3": 5.03, "volume_Å3_per_atom": 15.79, "magnetic_order": "none", "dimensions_of_bonding": 3, "is_polar": false, "nearest_neighbours_Å": {"Se–O": 1.69, "Cd–O": 2.27}, "neighbours": {"Cd1": "6 O at 2.29 to 2.37 Å [distorted CdO₆ trigonal prism]", "Cd2": "7 O (6 at 2.27 to 2.44 and 1 at 2.93 Å) [1 more O at 3.43 Å]", "Se1 and Se2": "3 O at 1.69 to 1.71 Å [SeO₃ trigonal pyramid]", "O1, O3, O4, O5 and O6": "1 Se at 1.69 to 1.71 Å and 2 Cd at 2.27 to 2.37 Å", "O2": "1 Se at 1.71 Å and 3 Cd (1 at 2.29, 1 at 2.44 and 1 at 2.93 Å)"}, "shortest_distances_of_other_pairs_Å": {"Cd–Se": 3.14, "Cd–Cd": 3.7}, "lowest_mixture_of_other_formulas": [{"formula": "Cd3(SeO3)2(SeO4)", "space_group": "P2_1", "share_of_atoms": 0.96, "formation_energy_eV_per_atom": -1.075, "structure_is_from": "the Materials Project"}, {"formula": "CdSe", "space_group": "P6_3mc", "share_of_atoms": 0.04, "formation_energy_eV_per_atom": -0.765, "structure_is_from": "the Materials Project"}], "energy_above_that_mixture_meV_per_atom": -54}, "measured": ["Measured at 298 K: a = 5.708 Å, b = 12.828 Å, c = 8.586 Å and β = 101.21° (Valkonen, Acta Crystallographica C, 1994; COD 2009817). The relaxed volume is 2.4% larger. In the measured cell, the relaxed fractional coordinates put every atom within 0.09 Å of its measured place.", "Measured on CdSeO3 (phase not stated): formation enthalpy -139.1 kcal/mol, or -1.206 eV/atom (298 K).", "Measured on CdSeO3 (α): formation enthalpy -583.5 kJ/mol, or -1.21 eV/atom (298 K, approximate, derived from dissolution enthalpy, acid solution calorimetry).", "Measured on CdSeO3 (phase not stated): formation enthalpy -576.8 kJ/mol (powder, 298.15 K, solution calorimetry).", "Measured: volume 15.42 Å³/atom (298 K, diffraction)."], "notes_on_the_results": {"notes": ["Through its 6 O, Cd1 shares edges with 1 Cd and 1 Se, and corners with 5 Cd (Cd–O–Cd 126 to 142°) and 4 Se. Through its 7 O, Cd2 shares edges with 3 Cd and 2 Se, and corners with 3 Cd and 3 Se. Through its 3 O, Se1 shares edges with 2 Cd, and corners with 3 Cd. Through its 3 O, Se2 shares an edge with 1 Cd, and corners with 4 Cd.", "Another structure of this formula, a measured one (COD 2009816) in space group Pnma, lies 3 meV per atom below the crystal, which counts as a tie, and its volume is about 14% smaller.", "The relaxed crystal is itself among the listed phases, one from the Materials Project, and the Materials Project or the COD lists a sample in its space group.", "No moments survive from a start with parallel spins.", "The band gap is direct, at Γ."]}, "run_times": {"relaxation_and_ground_state": ["The learned potential PET-MAD, first guess at the structure, which DFT may not use (40 atoms): 15 s on 4 vCPUs (Intel Xeon).", "r²SCAN single point, 2 runs (40 atoms): 13 s (20 k-points, spin-polarised) and 27 s (72 k-points) on 16 vCPUs.", "r²SCAN relaxation (40 atoms, 20 k-points, 7 steps): 47 s on 16 vCPUs (Intel Xeon).", "r²SCAN single point with band energies, 2 runs (40 atoms, 20 k-points): 8 s (bands at 5 k-points) and 52 s (bands at 57 k-points) on 16 vCPUs.", "Together these used 40 vCPU-minutes."]}}